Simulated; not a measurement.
{"formula": "YIrPO", "space_group": "P4/nmm", "property": "electric field gradients and quadrupole couplings", "method": {"name": "r²SCAN", "program": "dft", "known_error": "These runs use's own PAW data, which differ from the ground state's."}, "notes": ["The gradients are for atoms at rest. Vzz is the tensor's principal value of largest size. A coupling is the size of eQVzz/h, for the isotope's tabulated quadrupole moment Q (Stone, IAEA, INDC(NDS)-0833, 2021).", "Spin–orbit coupling is left out, which can move the gradients at and beside Ir. In our tests it moved some heavy elements' by next to nothing, and Bi's in Bi₂Se₃ by over half."], "caution": "Some of these results are doubtful; see the notes after them.", "structure": {"origin_choice": 2, "cell": {"a": 3.934, "c": 8.063}, "sites": [["Y", "2c", 0.25, 0.25, 0.3661], ["Ir", "2a", 0.75, 0.25, 0], ["P", "2c", 0.25, 0.25, 0.839], ["O", "2b", 0.75, 0.25, 0.5]], "relaxed_in": "r²SCAN", "starting_structure": "a calculated one from the Open Quantum Materials Database"}, "values": {"sites": {"Y": {"Vzz_1e21_V_per_m2": 6.61, "asymmetry": 0.0}, "Ir": {"Vzz_1e21_V_per_m2": 3.9, "asymmetry": 0.0, "Vzz_axis": "along c", "isotope": "191Ir", "quadrupole_coupling_size_MHz": 76.9, "highest_NQR_line_MHz": 38.4}, "P": {"Vzz_1e21_V_per_m2": -4.49, "asymmetry": 0.0}, "O": {"Vzz_1e21_V_per_m2": 1.08, "asymmetry": 0.0, "isotope": "17O", "quadrupole_coupling_size_MHz": 0.668, "highest_NQR_line_MHz": 0.201}}}, "ground_state": {"method": "r²SCAN", "program": "dft", "energy_above_hull_meV_per_atom": 44, "magnetic_order": "none"}, "notes_on_the_results": {"notes": ["At Ir, a coarser mesh of k-points changes the gradient by 8%.", "By Löwdin's projections in the DFT code, Ir's d orbitals hold 8.07 electrons, and dxy + dx²−y² − (dxz + dyz)/2 − dz² is −0.19, with z along the axis of Vzz. These counts move charge from anions to cations, so they compare only between sites with like neighbours, and to about 0.03 electron. A positive imbalance makes Vzz more positive, but uneven p orbitals, which aren't counted, often outweigh it.", "The gradient at Ir is less sure than the known error says.", "At Y, P and O, a coarser mesh of k-points may change the gradient by up to a quarter, or by 0.04 × 10²¹ V/m² where it is small."]}, "run_times": {"this_property": ["r²SCAN single point with electric field gradients (8 atoms, 3,150 k-points): 58 s on 4 vCPUs (Intel Xeon).", "r²SCAN single point with electric field gradients on a coarser k-mesh as a check (8 atoms, 1,440 k-points): 36 s on 4 vCPUs (Intel Xeon).", "r²SCAN single point (8 atoms, 726 k-points): 9 s on 4 vCPUs (AMD EPYC).", "Together these used 6.9 vCPU-minutes."]}}